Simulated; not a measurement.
{"formula": "Sn4As2P", "space_group": "I-42m", "property": "Bader charges", "method": {"name": "r²SCAN+rVV10, with Bader's analysis of the density", "program": "our DFT code", "known_error": "In our tests on over 100 crystals, our DFT code's and VASP's mean charges of an element differed by 0.01 e in the median, and by about 0.3 e at most, in perchlorates, where our DFT code's match a calculation with all the electrons."}, "notes": ["A Bader charge is not an oxidation state: in a salt it's usually smaller, and in an alloy it also counts how the atoms share the space.", "Our own script averages the atoms' charges, and gives any maximum of the density on a bond between two like atoms of a non-metal or metalloid to those atoms.", "Electrons between the atoms, as in an electride, count as an atom's unless the density has a maximum there.", "The values leave out spin–orbit coupling."], "values": {"mean_charges_e": {"Sn": 0.57, "As": -0.7, "P": -0.9}, "mean_basin_volumes_Å3": {"Sn": 26.1, "As": 30.1, "P": 28.4}}, "structure": {"cell": {"a": 5.801, "c": 11.469}, "sites": [["Sn", "8i", 0.2114, 0.2114, 0.4013], ["As", "4d", 0, 0.5, 0.25], ["P", "2a", 0, 0, 0]], "relaxed_in": "r²SCAN+rVV10", "starting_structure": "a calculated one from the Alexandria database"}, "ground_state": {"method": "r²SCAN+rVV10", "program": "our DFT code", "energy_above_hull_meV_per_atom": 90, "magnetic_order": "none"}, "run_times": {"this_property": ["Our DFT code, r²SCAN+rVV10 single point with Bader charges (7 atoms, 432 k-points): 33 s on 4 vCPUs (Intel Xeon)."]}}